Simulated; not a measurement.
{"title": "A matched pair for the selective deposition of TiN: TiBr₄, with no inhibitor, on TiN(100) and on SiO₂", "precursor": "TiBr₄ [titanium tetrabromide]", "series": ["Selective deposition: TiBr₄ [titanium tetrabromide], with no inhibitor, on two surfaces. The first is each member in turn, and the second is amorphous SiO₂ with 4.1 OH per nm²", "Selective deposition: each precursor, with no inhibitor, on two surfaces. The first is bare TiN(100), and the second is amorphous SiO₂ with 4.1 OH per nm²"], "method": "Plane-wave PAW DFT, on periodic slabs. Learned potentials quenched any glass and proposed the poses and paths, and r²SCAN+rVV10 refined the lowest, so it gives the structures, bond lengths and charges. The other functionals' energies are single points on those structures, with hybrids only where the slab has a gap. A lower pose or path may exist, and only a few sorts of first reaction were searched.", "known_errors": "Such calculations failed our test of whether they predict a measured selectivity. A kinetic rule, which we fixed beforehand, turned their energies into a call of growth on one surface, on the other, or with no selectivity. It was right for 22 of 50 published cases (44%), where always saying “no selectivity” is right for 25. Of the 25 selective cases it got 6 and had 3 backwards, and it called 9 of the other 25 selective. Where all the functionals agreed it was right for 19 of 38. On 24 further cases it got 11, as does that same guess. This tests the slabs, the energies and that rule together, and says nothing of any one energy's accuracy. The simpler comparisons of rates that are given here weren't tested themselves, and neither they nor the methods' agreement should be read as a forecast of whether or where a film grows. Each surface is one small, ideal patch, which is taken to stay as it is. A rate is that of the most reactive site that was found, however scarce, so a face with few such sites can seem as reactive as one with many. Steps, grain boundaries, dirt, later reactions, the precursor's decomposition in the gas and the growth of nuclei are left out, so a ratio of first steps' rates isn't a film's selectivity. This method's transition states missed our check against measurements: r²SCAN+rVV10 put 18 of 19, mostly of small molecules on silicon and metals, lower against the gas than experiments do, and was off by 0.38 eV on average (76% of their mean size, or 3.7 decades in a rate at 250 °C), and rev-vdW-DF2 by 0.30 eV (59%). A second check judged r²SCAN+rVV10's mean errors by pass marks that we fixed beforehand. Its measurements are mostly of small molecules, and its desorptions mostly of weakly bound ones, near 200 K. The 55 free-energy barriers to desorption from metals were 22% off, mostly too high, which passes, but is no better than guessing one value for all (rev-vdW-DF2 was 30% off, mostly too low, and misses). Without Au and Ag r²SCAN+rVV10's error is 32%, which would miss. The 31 on bare oxides and graphite were 18% off, which passes (rev-vdW-DF2 was 29% off, and misses). The 20 prefactors of desorption were 1.5 decades off, mostly too high, which only just passes, but is no better than guessing one value for all. The 16 free-energy barriers to a first reaction on metals were 26% off, mostly too low, which misses (rev-vdW-DF2 was 26% off, mostly too low, and misses). The 14 free-energy barriers to a layer's decomposition on metals were 51% off, mostly too high, which misses, and is no better than guessing one value for all (rev-vdW-DF2 was 50% off, and misses). The worst was four times too high, in a perfect layer that left its fragments no free site, and 3 more layers gave no value. The 10 chances that a precursor reacts at a collision were 4.2 decades off, too high in 8, which misses, and is no better than guessing one value for all (rev-vdW-DF2 was 4.0 decades off, too high in 8, and misses). About half of those references are our estimates from the dose that saturates a face, whereas the calculation is for its best site. The 12 chances that H₂ or CH₄ reacts at a collision with a metal were 1.6 decades off, too high in 12, which passes (rev-vdW-DF2 was 1.0 decades off, too high in 10, and passes). The 43 full layers' densities were 27% off, which misses. On metals the outcome was right for 42 of 43 molecules that react on heating, and 18 of 27 that leave whole, which misses. Another 5 of its slowest cases hadn't ended. No rate was checked for a precursor of Mo, Ru or Hf, on a native oxide, or for any precursor on a layer. The SiO₂ slab isn't in its lowest form. The values here count from the slab as it was prepared, unless they say otherwise.", "definitions": "Energies are electronic ones, in eV, with no zero-point term. A binding energy, a top and a reaction energy count from the surface and the molecule apart, and are negative where they lie lower. A reaction's top is its highest saddle, or what stands in for one, and its products may lie higher still. Its barrier is that top above the whole molecule's bound state, as it's given. No barrier was searched between that state and the gas or a path's start, so the desorption barrier is taken as the binding's size. A reaction's values are those of the site where its path was followed, and its product may lie lower at another. A table of the fastest reaction's rates takes each method's own fastest at each temperature. A star marks what is bound to the surface, and ·H a molecule or ligand that has taken up a hydrogen.", "rates": {"about": "Rates are by transition-state theory, from each named method's energies on r²SCAN+rVV10's structures, with a value for each temperature. The spread is the range of the methods' logarithms. rev-vdW-DF2 and optB88-vdW are close kin, so their agreement shows little. Gases are ideal, with their translation, rigid rotation, symmetry number and spin. Calculated vibrations are r²SCAN+rVV10's harmonic ones, of the whole molecule and of the surface's light atoms that it engages. A small imaginary one counts as real, and any under 50 cm⁻¹ is raised to that. Every site is taken to cover 0.2 nm², to match the calculated one, to ignore its neighbours and to trap each molecule that strikes it while it's empty. Desorption follows from that by detailed balance. “At once” marks a constant over kT/h, about 10¹³ s⁻¹, where this theory fails and no spread is given. A reaction's rate is how fast an unreacted site is converted for good, if that were its only reaction. A product can fall back until its by-product leaves, or until a further step uses it up, which is assumed to take a second. Only the time that a site spends unreacted is counted, so a rate can exceed that step's. The rate includes the wait for a molecule, so it can't exceed the collisions, and methods that all reach that limit may still differ on the barrier. Tunnelling, other conformers and a weakly bound molecule's free gliding are left out, so the spread isn't the whole error. These are single steps on an ideal face, and not rates of growth.", "celsius": [250, 400, 550], "pressures_Pa": {"precursor": 10}}, "surfaces": {"TiN(100)": {"is": "bare TiN(100)", "work_function_eV": {"r²SCAN+rVV10": 2.79}}, "SiO₂": {"is": "amorphous SiO₂ with 4.1 OH per nm²", "note": "This is one patch of 1.5 nm² of one glass, whose sites differ from each other and from other patches'. It has strained small rings, and hollows about 5 Å deep.", "its_form_here": "These are the values of another form of the surface, 0.02 eV below the prepared one in r²SCAN+rVV10, to which it relaxed once a molecule was taken off.", "slab's_band_edges_from_the_vacuum_eV": {"r²SCAN+rVV10": {"highest_filled": -7.92, "lowest_empty": -1.74}, "HSE06-D3(BJ)": {"highest_filled": -8.86, "lowest_empty": -1.55}}}}, "precursor_on_the_clean_surfaces": {"TiN(100)": {"cell": "1.16 nm², 104 atoms before the gas, 3×3 k-points and 510 eV", "whole_molecule": {"held_by": "1 bond between its Ti and the face's N and 4 bonds between its Br and the face's Ti", "shortest_distances_Å": {"its Ti to the face's N": 1.96, "its Br to the face's Ti": 2.66}, "its_most_stretched_bond": "Ti–Br, by 9%", "bader_charge_of_the_bound_molecule_e": -0.92, "binding_energy_eV": {"r²SCAN+rVV10": -4.35, "rev-vdW-DF2": -3.79, "optB88-vdW": -3.95, "spread": "0.56 eV (13%)"}, "vibrations": "calculated", "desorption": {"log10_prefactor_per_second_at_400_C": 18.0, "log10_rate_constant_per_second": {"r²SCAN+rVV10": [-22.5, -13.5, -7.7], "rev-vdW-DF2": [-17.1, -9.3, -4.3], "optB88-vdW": [-18.7, -10.5, -5.3], "spread": [5.4, 4.2, 3.4]}}}, "fastest_reaction_by_r²SCAN+rVV10_at_400_C": {"equation": "TiBr₄ → TiBr₃* + Br*", "doubts": ["Some of these results are doubtful; see the notes after them."], "sort": "scission of its Ti–Br bond", "lengths_at_its_top_Å": {"Ti–Br, parting": 3.96}, "bader_charge_of_the_gas's_atoms_at_its_end_e": -1.05, "barrier_eV": {"r²SCAN+rVV10": 0.98, "rev-vdW-DF2": 0.99, "optB88-vdW": 0.96, "spread": "0.03 eV (3%)"}, "top_eV": {"r²SCAN+rVV10": -3.37, "rev-vdW-DF2": -2.8, "optB88-vdW": -2.99, "spread": "0.57 eV (17%)"}, "reaction_energy_eV": {"r²SCAN+rVV10": -3.52, "rev-vdW-DF2": -2.87, "optB88-vdW": -3.08, "spread": "0.65 eV (18%)"}, "vibrations": "calculated", "log10_prefactor_per_second_at_400_C": 13.3, "notes_on_the_results": {"doubts": ["By r²SCAN+rVV10 at 400 °C its product mostly falls back, so its rate rests on the assumed further step, and would be higher if that is quicker."]}}, "log10_rate_of_the_fastest_reaction_per_site_per_second": {"r²SCAN+rVV10": [-6.8, -5.0, -3.8], "rev-vdW-DF2": [-7.6, -5.6, -4.4], "optB88-vdW": [-7.2, -5.3, -4.1], "spread": [0.8, 0.6, 0.6]}}}, "comparison": {"about": "These are calculated steps on ideal slabs, and no forecast of whether or where a film grows, even where the methods agree. A rule that we built on such steps called 22 of 50 published cases of selective deposition rightly (44%), where always saying “no selectivity” gets 25. What follows comes from the same states as the rates above. The precursor's uptake is how often an empty site gains it for at least a second. Where the bound molecule stays that long, every collision is assumed to count, less any that a calculated saddle before that state turns back. Otherwise it's the collisions times the chance of its likeliest reaction that leaves its central atom there. It has a range where a product can fall back or carry that atom off, or where the whole molecule, if it ignored its neighbours, would fill most sites but leaves within a second, as the further step that uses that state up takes a second or no time. Where r²SCAN+rVV10 has a by-product leave within that second, its calculated exit is the further step, and gives no range.", "log10_of_the_precursor's_uptake_on_TiN(100)_over_that_on_SiO₂": {"r²SCAN+rVV10": [2.7, 3.2, 3.4], "rev-vdW-DF2": [4.0, 4.2, 4.2], "optB88-vdW": [2.7, 3.1, 3.4], "spread": [1.3, 1.1, 0.8]}, "at_400_C": "By r²SCAN+rVV10, on TiN(100) the precursor binds by 4.3 eV and stays, and is assumed to be taken up at every collision, which is an upper limit, as any barrier on its way in is left out. On SiO₂ the precursor is taken up by reacting (O–H* + TiBr₄ → O–TiBr₃* + HBr), at about 10^1 s⁻¹. On SiO₂ part of that reaction's way has no calculated top, so the rate may be too high. On SiO₂ that reaction may have an easier way than the one that is given, so the rate may be too low. Its calculated uptake is at least tenfold faster on TiN(100) by all 3 methods. It's over 1 s⁻¹ on both by r²SCAN+rVV10 and optB88-vdW."}}